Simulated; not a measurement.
{"formula": "Zn2In2Bi", "space_group": "P4/mbm", "property": "relaxed structure and formation energy", "method": {"name": "r²SCAN", "program": "dft", "known_error": "On compounds other than oxides and halides in our tests, it missed measured formation enthalpies by 0.06 eV per atom and volumes by 1.6% on average. Its competing phases and elements may have used any of our builds. Put on one zero, their energies agreed within 0.13 meV per atom in nine of ten, but about one magnetic run in fifty ended in another state."}, "notes": ["A learned potential took the relaxation's first steps, and DFT finished it. No distortion of lower symmetry was looked for, except any that an order of spins or orbitals brings, so the crystal may be unstable against one.", "The hull is built from a list of measured and predicted phases of these elements, in the same method. Most of those were relaxed by a learned potential and then loosely by DFT, which in a few left the potential's cell as it was.", "Without spin–orbit coupling, which lowers free atoms of Tl, Pb, Bi and Po, the cohesive energy is too high.", "The states at the Fermi level are averaged over about 0.1 eV.", "The formation energy is relative to hcp Zn, tetragonal In and rhombohedral Bi.", "Our list of phases has no other structure of this formula, so none was compared."], "structure": {"cell": {"a": 7.486, "c": 4.161}, "sites": [["Zn", "4g", 0.1186, 0.6186, 0], ["In", "4h", 0.3219, 0.8219, 0.5], ["Bi", "2a", 0, 0, 0]], "relaxed_in": "r²SCAN", "before_relaxation": {"source": "a calculated one from the Alexandria database", "space_group": "P4/mbm", "cell": {"a": 7.61, "c": 4.172}, "sites": [["Zn", "4g", 0.1199, 0.6199, 0], ["In", "4h", 0.3233, 0.8233, 0.5], ["Bi", "2a", 0, 0, 0]]}}, "values": {"formation_energy_eV_per_atom": 0.123, "energy_above_hull_meV_per_atom": 161, "cohesive_energy_eV_per_atom": 1.88, "band_gap_eV": 0.0, "states_at_fermi_level_per_eV_per_atom": 0.36, "unenhanced_sommerfeld_coefficient_mJ_per_K2_per_mol_of_atoms": 0.84, "density_g_per_cm3": 8.11, "volume_Å3_per_atom": 23.32, "magnetic_order": "none", "formation_energy_with_spin_orbit_eV_per_atom": 0.128, "band_gap_with_spin_orbit_eV": 0.0, "states_at_fermi_level_with_spin_orbit_per_eV_per_atom": 0.34, "dimensions_of_bonding": 3, "is_polar": false, "nearest_neighbours_Å": {"Zn–Zn": 2.51, "Zn–Bi": 2.99, "Zn–In": 2.99}, "neighbours": {"Zn": "1 Zn at 2.51 Å, 2 Bi at 2.99 Å and 6 In (2 at 2.99 and 4 at 3.08 Å)", "In": "6 Zn (2 at 2.99 and 4 at 3.08 Å) and 4 Bi at 3.45 Å", "Bi": "4 Zn at 2.99 Å and 8 In at 3.45 Å [distorted cuboctahedron]"}, "shortest_distances_of_other_pairs_Å": {"In–In": 3.77}, "lowest_mixture_of_other_formulas": [{"formula": "InBi", "space_group": "F-43m", "share_of_atoms": 0.4, "formation_energy_eV_per_atom": -0.087, "structure_is_from": "the Materials Project"}, {"formula": "Zn", "share_of_atoms": 0.4}, {"formula": "In", "space_group": "Cmce", "share_of_atoms": 0.2, "formation_energy_eV_per_atom": -0.019, "lies_below_the_elements_reference": true, "structure_is_by_analogy": true}], "energy_above_that_mixture_meV_per_atom": 161}, "notes_on_the_results": {"notes": ["The values with spin–orbit coupling rest on a further run, with no atom moved. All the others leave it out. The coupling's change in the states at the Fermi level is only rough, above all near a band's edge, since its tetrahedra aren't corrected for the bands' curvature.", "The InBi in the mixture lies 63 meV per atom below a measured form, which is in space group P4/nmm (COD 9008957).", "No lower state came from starting with parallel or opposed spins."]}, "run_times": {"relaxation_and_ground_state": ["The learned potential PET-MAD, first guess at the structure, which DFT may not use (10 atoms): 11 s on 4 vCPUs (AMD EPYC).", "r²SCAN single point, 8 runs (10 atoms): from 6 s (160 k-points, light settings) to 12 s (160 k-points, spin-polarised, light settings) on 4 vCPUs (AMD EPYC), summing to 78 s.", "r²SCAN single point, 3 runs (20 atoms, spin-polarised, light settings): from 5 s (96 k-points) to 15 s (80 k-points) on 16 vCPUs, summing to 25 s.", "r²SCAN relaxation (10 atoms, 160 k-points, 6 steps): 18 s on 4 vCPUs (AMD EPYC).", "r²SCAN relaxation (10 atoms, 384 k-points, 5 steps): 7 s on 16 vCPUs (AMD EPYC).", "r²SCAN single point with band energies (10 atoms, 192 k-points, bands at 118 k-points): 6 s on 16 vCPUs (AMD EPYC).", "r²SCAN single point with density of states (10 atoms, 108 k-points, 864-point k-mesh for the density of states): 18 s on 4 vCPUs (AMD EPYC).", "r²SCAN+SOC single point with density of states (10 atoms, 108 k-points, 864-point k-mesh for the density of states): 24 s on 16 vCPUs (Intel Xeon).", "Together these used 25 vCPU-minutes."]}}